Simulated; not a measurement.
{"formula": "TlAgHg2Cl8", "space_group": "P-1", "property": "spin–orbit splittings at the band edges", "method": {"name": "r²SCAN with spin–orbit coupling", "program": "dft", "known_error": "In our tests on 11 semiconductors with no atom heavier than tellurium, r²SCAN's split-off energies were typically 5% under the measured ones (in Carrier and Wei, arXiv:cond-mat/0403409), while its gaps are usually too narrow, and its spin splittings have had only one test against measurement (Sakano et al., arXiv:1205.3005)."}, "notes": ["The bands, and so the gap, were made self-consistent with spin–orbit coupling, with no atom moved.", "The crystal has an inversion, which with time reversal keeps every level twofold, so no band's spins are split.", "Coordinates of k are in the reciprocal axes of the conventional cell.", "The remaining notes are on the crystal's structure and ground state.", "r²SCAN+rVV10 puts Cu's and Ag's filled d levels too high, so such a compound's gap is typically 1 to 2 eV too narrow, and can close."], "structure": {"cell": {"a": 6.235, "b": 6.593, "c": 7.79, "alpha": 92.82, "beta": 99.6, "gamma": 91.28}, "sites": [["Tl", "1a", 0, 0, 0], ["Ag", "1b", 0, 0, 0.5], ["Hg", "2i", 0.4853, 0.4919, 0.2548], ["Cl", "2i", 0.2313, 0.8588, 0.7823], ["Cl", "2i", 0.252, 0.8734, 0.2611], ["Cl", "2i", 0.2396, 0.3637, 0.0025], ["Cl", "2i", 0.2471, 0.3651, 0.5152]], "relaxed_in": "r²SCAN+rVV10", "starting_structure": "a calculated one from the Alexandria database"}, "values": {"r²SCAN_gap_without_the_coupling_eV": 0.97, "r²SCAN_gap_with_the_coupling_eV": 0.97, "valence_top_at": "zone-boundary point k = (0.5, 0, 0)", "conduction_bottom_at": "Γ", "valence_spin_splitting_meV": 0, "valence_spin_splitting_coefficient_α_eV_Å": 0, "conduction_spin_splitting_meV": 0, "conduction_spin_splitting_coefficient_α_eV_Å": 0}, "ground_state": {"method": "r²SCAN+rVV10", "program": "dft", "energy_above_hull_meV_per_atom": 24, "magnetic_order": "none"}, "notes_on_the_results": {"notes": ["Without the coupling, neither edge is a threefold level that lies clear of the other bands, so no split-off energy is given."]}, "run_times": {"this_property": ["r²SCAN single point (12 atoms, 36 k-points): 18 s on 4 vCPUs (Intel Xeon).", "r²SCAN single point (12 atoms, 120 k-points): 13 s on 16 vCPUs (Intel Xeon).", "r²SCAN single point with band energies, 2 runs (12 atoms, 75 k-points): 14 s (bands at 215 k-points) and 14 s (bands at 29 k-points) on 16 vCPUs (Intel Xeon).", "r²SCAN+SOC single point with band energies (12 atoms, 48 k-points, with a search for the band edges over many further k-points): 30 s on 16 vCPUs (Intel Xeon).", "Together these used 20 vCPU-minutes."]}}